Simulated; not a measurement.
{"material": "amorphous SiO₂/largely crystalline HfO₂ with an oxide layer of 50% Ga and 50% In", "family": "dipole layers between amorphous silica and largely crystalline hafnia", "design": {"dopant": "Ga", "codopant": "In", "share": 50}, "added_cations_1e14_per_cm2": {"Ga": 3.63, "In": 3.63}, "method": "Learned potentials made this structure. NEP89 quenched the two films, and PET-MAD relaxed them, and then, with every mass set to 25 u, melted the middle of the stack at 5000 K, held it at 3200 K for 4.5 ps, cooled it to 1400 K in 9 ps and then to 100 K, and relaxed it. r²SCAN at 500 eV (PAW, Γ point, dipole correction) then relaxed it for up to 12 steps, towards 0.12 eV/Å. Atoms tagged 0 stayed where the potentials put them, and those tagged 2 moved as one body. The undoped stacks' and crystalline oxides' values were calculated beforehand in the DFT code, with the same PAW files. A threshold shift is the vacuum step of a blank, which is the same stack with a layer of HfO₂, less this stack's.", "check_against_measurements": "This method missed its check: for six elements, differences between mean shifts were 0.32 V off, where 0.25 was allowed and predicting no change gives 0.44. That supports a large change's direction, and not its size. The other quantities are unchecked. No measured shift was compared for Ga. No measured shift was compared for In.", "limits": "There is no silicon channel, gate metal or fixed charge, and the layer was put at the interface by hand. The potentials have no explicit long-range electrostatics. PET-MAD's energies favour large dipoles more than r²SCAN's do, so it probably exaggerates differences between layers. The slab's free faces can set its gap. The melt's height is fixed by an assumed volume for each oxide, which the added thickness mostly repeats.", "note": "This is one small glass. Its step scatters from glass to glass by 0.6 to 1.2 V, depending on the layer, so only the mean of many is a prediction. A state's shares are as the DFT code divides it among the atoms, and another division would give other shares.", "zero_of_the_shifts": "The blank only adds HfO₂ to HfO₂, which should shift nothing, yet its vacuum step lies 0.26 ± 0.05 V from that of the stack with no layer, for an unknown cause. So the zero of these shifts is unsure by about that much, and those from the blank were mostly more negative than the measured ones. This layer's mean shift is negative from the blank and positive from the stack with no layer, so the calculation doesn't show which way it moves a threshold.", "threshold_shift_of_all_cells_V": {"mean": -0.091, "standard_error": 0.069, "cells": 128, "mean_from_the_stack_with_no_layer": 0.173}, "r2SCAN": {"vacuum_step_hafnia_less_silica_eV": -2.001, "slab_gap_eV": 3.024, "highest_filled_state_shares": {"Si": 0.0, "O": 0.95, "Hf": 0.01, "In": 0.04, "Ga": 0.0}, "lowest_empty_state_shares": {"Si": 0.04, "O": 0.58, "Hf": 0.05, "In": 0.2, "Ga": 0.13}, "threshold_shift_V": 0.395, "largest_force_left_eV_per_angstrom": 0.171, "dopants": {"Ga": {"effective_coordination_number": 3.65, "oxygen_bond_angstrom": 1.837, "share_of_its_oxygens_on_Si": 0.62, "share_of_its_oxygens_on_Hf": 0.38}, "In": {"effective_coordination_number": 4.25, "oxygen_bond_angstrom": 2.088, "share_of_its_oxygens_on_Si": 0.6, "share_of_its_oxygens_on_Hf": 0.53}}, "Si_O_Si_bridges": 38, "oxygens_on_one_Si": 20, "O_O_bonds": 0}, "structure_from_the_learned_potentials": {"cell_angstrom": [10.5, 10.5, 29.0], "elements": "Si Si O O Si O O Si O Si Si Si O O O O Si Si O O O O Si O O O O O Si O Si O O O O O Si O Si O Si O O O O O O O O O Si O Si Si Si Si O Si O O O O O Si Si O O O O O O Si O Hf O Hf O O O O O O O O O Hf O Hf Hf O O O O O O Hf Hf O Hf Hf O O O O O O Hf Hf O Hf Hf Hf O O Hf O Hf O O Hf O Hf O O Hf Hf O Hf O O O O O O Hf O O O O Hf O Hf O O O In O O In O O O In In O O O O Ga Ga O Ga O Ga", "tags": "01100001000110100010110101011010010101101011100000010111000111101101010122212111112121121221121211112112222111212221222222221211222111221122111111111111111111111111", "positions_angstrom": [[4.136, 7.156, 6.464], [6.593, 1.277, 15.542], [7.91, 2.32, 11.19], [8.192, 3.64, 8.782], [0.783, 10.255, 6.116], [3.46, 0.611, 9.148], [5.888, 6.121, 8.683], [4.292, 7.335, 12.185], [10.328, 5.417, 8.061], [1.398, 2.364, 6.61], [1.23, 7.497, 6.035], [5.874, 7.588, 18.997], [4.307, 8.827, 12.821], [1.045, 3.868, 6.186], [3.089, 2.634, 10.529], [9.166, 0.664, 8.981], [3.33, 0.616, 7.541], [4.938, 7.411, 9.08], [2.619, 3.271, 15.067], [4.761, 0.127, 7.002], [3.483, 10.315, 14.702], [7.607, 4.966, 13.996], [5.347, 4.935, 7.661], [3.228, 0.503, 11.931], [4.253, 4.158, 8.57], [5.36, 8.581, 17.791], [7.31, 9.97, 7.217], [1.315, 6.334, 10.021], [8.87, 7.748, 15.751], [4.71, 5.647, 6.345], [7.357, 3.551, 10.263], [0.608, 2.029, 7.991], [0.932, 1.259, 5.481], [1.185, 0.594, 10.183], [3.703, 7.352, 8.023], [3.588, 5.046, 10.841], [5.804, 9.42, 7.286], [5.747, 3.333, 10.338], [8.403, 5.124, 12.564], [8.168, 1.87, 6.836], [0.045, 1.45, 9.395], [9.794, 10.191, 6.712], [7.804, 2.331, 16.036], [5.433, 2.074, 14.82], [9.141, 6.543, 12.468], [0.265, 6.257, 5.592], [1.03, 7.616, 7.665], [5.348, 8.243, 6.217], [2.071, 10.156, 7.134], [5.714, 8.797, 8.789], [7.937, 3.423, 7.209], [10.298, 2.608, 10.497], [8.584, 0.428, 7.459], [2.725, 1.054, 10.502], [4.184, 3.75, 10.113], [2.164, 5.727, 11.286], [6.418, 3.913, 7.032], [10.377, 4.962, 6.499], [2.784, 7.264, 5.607], [4.588, 7.507, 10.607], [7.97, 9.081, 11.973], [7.656, 4.911, 11.123], [9.446, 3.858, 12.677], [0.256, 6.779, 8.83], [3.148, 9.908, 13.14], [5.4, 6.396, 12.84], [2.973, 2.084, 6.911], [9.554, 7.607, 9.543], [0.846, 8.879, 5.265], [1.294, 4.694, 12.125], [8.918, 4.305, 6.254], [9.398, 2.449, 11.836], [3.525, 0.368, 23.671], [10.145, 7.365, 22.208], [6.011, 2.116, 21.907], [8.504, 5.446, 19.572], [6.009, 5.615, 21.915], [4.637, 7.42, 20.069], [4.22, 5.621, 18.114], [9.882, 3.883, 20.083], [2.947, 0.206, 17.182], [0.587, 9.355, 18.699], [0.76, 9.114, 21.915], [10.152, 3.453, 15.306], [0.758, 5.616, 21.921], [0.887, 7.582, 17.77], [9.253, 8.228, 17.278], [2.232, 2.116, 23.299], [8.495, 4.48, 15.895], [8.774, 3.864, 23.676], [8.735, 2.121, 21.712], [9.425, 6.259, 15.601], [7.634, 0.443, 18.88], [3.488, 2.123, 21.715], [4.383, 7.293, 15.473], [10.145, 3.866, 22.204], [3.401, 2.263, 19.469], [7.344, 7.9, 15.109], [1.083, 0.694, 17.803], [8.624, 2.036, 19.581], [6.01, 9.115, 21.912], [9.573, 7.235, 19.858], [6.544, 4.888, 16.428], [3.486, 9.114, 21.719], [3.523, 3.865, 23.674], [8.732, 5.614, 21.719], [2.231, 5.614, 23.304], [3.74, 8.847, 16.305], [9.55, 8.788, 14.636], [2.729, 9.22, 19.776], [2.231, 9.114, 23.303], [8.939, 9.169, 19.474], [8.774, 0.368, 23.666], [8.772, 7.365, 23.677], [7.48, 9.114, 23.3], [7.576, 0.324, 14.558], [10.148, 0.366, 22.199], [6.333, 3.864, 23.725], [3.482, 5.614, 21.718], [7.482, 2.116, 23.296], [3.522, 7.364, 23.672], [4.898, 0.366, 22.201], [6.335, 0.367, 23.725], [1.082, 3.864, 23.731], [2.996, 5.771, 19.637], [7.48, 5.614, 23.302], [6.706, 6.176, 18.878], [0.636, 3.864, 18.406], [1.085, 0.366, 23.726], [1.082, 7.367, 23.735], [6.332, 7.366, 23.728], [4.628, 2.577, 17.827], [2.065, 0.646, 19.724], [9.771, 0.383, 20.181], [4.894, 3.865, 22.2], [8.734, 9.112, 21.717], [4.673, 3.863, 20.092], [1.427, 5.688, 18.085], [0.76, 2.117, 21.912], [4.895, 7.363, 22.201], [4.649, 0.269, 19.794], [5.628, 4.279, 18.199], [7.032, 8.581, 19.548], [2.09, 3.918, 19.859], [0.397, 0.374, 15.855], [1.175, 3.822, 13.885], [1.594, 8.257, 15.989], [10.004, 2.081, 18.114], [5.911, 6.174, 14.788], [9.298, 4.882, 17.807], [1.848, 7.413, 20.083], [9.912, 1.38, 12.917], [9.432, 1.491, 14.92], [3.689, 1.785, 15.88], [5.872, 0.318, 16.658], [1.595, 9.438, 13.182], [7.354, 3.64, 19.3], [2.011, 2.511, 17.823], [5.93, 10.359, 18.457], [0.805, 9.38, 14.766], [2.87, 8.19, 18.042], [8.904, 7.786, 11.189], [2.719, 6.891, 12.276], [7.848, 9.184, 13.741]]}, "structure_after_r2SCAN": {"cell_angstrom": [10.5, 10.5, 29.0], "elements": "Si Si O O Si O O Si O Si Si Si O O O O Si Si O O O O Si O O O O O Si O Si O O O O O Si O Si O Si O O O O O O O O O Si O Si Si Si Si O Si O O O O O Si Si O O O O O O Si O Hf O Hf O O O O O O O O O Hf O Hf Hf O O O O O O Hf Hf O Hf Hf O O O O O O Hf Hf O Hf Hf Hf O O Hf O Hf O O Hf O Hf O O Hf Hf O Hf O O O O O O Hf O O O O Hf O Hf O O O In O O In O O O In In O O O O Ga Ga O Ga O Ga", "tags": "01100001000110100010110101011010010101101011100000010111000111101101010122212111112121121221121211112112222111212221222222221211222111221122111111111111111111111111", "positions_angstrom": [[4.136, 7.156, 6.464], [6.434, 1.469, 15.206], [7.93, 2.458, 11.245], [8.192, 3.64, 8.782], [0.783, 10.255, 6.116], [3.46, 0.611, 9.148], [5.888, 6.121, 8.683], [4.202, 7.417, 12.122], [10.328, 5.417, 8.061], [1.398, 2.364, 6.61], [1.23, 7.497, 6.035], [5.637, 7.634, 18.638], [4.19, 8.908, 12.772], [1.045, 3.868, 6.186], [3.061, 2.686, 10.48], [9.166, 0.664, 8.981], [3.33, 0.616, 7.541], [4.938, 7.411, 9.08], [2.386, 3.104, 14.973], [4.761, 0.127, 7.002], [3.197, 10.292, 14.659], [7.616, 5.299, 13.824], [5.347, 4.935, 7.661], [3.19, 0.609, 11.919], [4.253, 4.158, 8.57], [5.041, 8.665, 17.49], [7.31, 9.97, 7.217], [1.281, 6.368, 10.038], [8.568, 8.119, 15.551], [4.71, 5.647, 6.345], [7.333, 3.618, 10.241], [0.608, 2.029, 7.991], [0.932, 1.259, 5.481], [1.16, 0.648, 10.194], [3.703, 7.352, 8.023], [3.609, 5.107, 10.812], [5.804, 9.42, 7.286], [5.738, 3.344, 10.353], [8.368, 5.389, 12.373], [8.168, 1.87, 6.836], [0.025, 1.482, 9.385], [9.794, 10.191, 6.712], [7.592, 2.562, 15.744], [5.22, 2.163, 14.473], [9.091, 6.806, 12.262], [0.265, 6.257, 5.592], [1.03, 7.616, 7.665], [5.348, 8.243, 6.217], [2.071, 10.156, 7.134], [5.714, 8.797, 8.789], [7.937, 3.423, 7.209], [10.293, 2.698, 10.429], [8.584, 0.428, 7.459], [2.705, 1.112, 10.468], [4.181, 3.785, 10.114], [2.158, 5.732, 11.264], [6.418, 3.913, 7.032], [10.377, 4.962, 6.499], [2.784, 7.264, 5.607], [4.44, 7.614, 10.55], [7.848, 9.319, 11.69], [7.588, 5.053, 10.988], [9.423, 4.151, 12.527], [0.256, 6.779, 8.83], [2.999, 9.96, 13.043], [5.408, 6.54, 12.673], [2.973, 2.084, 6.911], [9.526, 7.666, 9.407], [0.846, 8.879, 5.265], [1.345, 4.624, 12.04], [8.918, 4.305, 6.254], [9.437, 2.69, 11.791], [3.328, 0.412, 23.275], [9.948, 7.409, 21.812], [5.814, 2.16, 21.511], [8.22, 5.469, 19.233], [5.812, 5.659, 21.519], [4.396, 7.442, 19.682], [3.96, 5.559, 17.722], [9.655, 3.888, 19.704], [2.699, -0.131, 17.308], [0.42, 9.211, 18.434], [0.562, 9.158, 21.519], [10.056, 3.662, 15.286], [0.56, 5.66, 21.525], [0.387, 7.469, 17.402], [8.799, 8.819, 17.004], [2.035, 2.16, 22.903], [8.35, 4.693, 15.657], [8.576, 3.908, 23.28], [8.537, 2.165, 21.316], [9.263, 6.675, 15.773], [7.334, 0.489, 18.636], [3.29, 2.167, 21.319], [4.086, 7.221, 15.215], [9.947, 3.91, 21.808], [3.162, 2.246, 19.175], [7.096, 8.129, 14.824], [0.744, 0.64, 17.769], [8.362, 2.096, 19.213], [5.812, 9.159, 21.516], [9.332, 7.235, 19.243], [6.382, 4.959, 16.143], [3.288, 9.158, 21.323], [3.326, 3.909, 23.278], [8.534, 5.659, 21.323], [2.034, 5.658, 22.908], [3.291, 8.654, 16.138], [9.312, 9.007, 14.362], [2.476, 9.17, 19.353], [2.034, 9.158, 22.907], [8.654, 9.239, 19.071], [8.576, 0.412, 23.27], [8.575, 7.409, 23.282], [7.283, 9.158, 22.904], [7.491, 0.564, 14.266], [9.951, 0.41, 21.803], [6.135, 3.908, 23.329], [3.285, 5.659, 21.322], [7.285, 2.16, 22.9], [3.325, 7.409, 23.276], [4.7, 0.41, 21.805], [6.137, 0.411, 23.329], [0.885, 3.908, 23.335], [2.709, 5.878, 19.223], [7.283, 5.658, 22.906], [6.437, 6.207, 18.5], [0.425, 3.837, 18.023], [0.888, 0.41, 23.33], [0.885, 7.412, 23.339], [6.135, 7.41, 23.332], [4.402, 2.526, 17.505], [1.818, 0.629, 19.575], [9.632, 0.456, 19.688], [4.697, 3.909, 21.804], [8.537, 9.156, 21.321], [4.479, 3.847, 19.722], [1.127, 5.666, 17.724], [0.563, 2.161, 21.516], [4.698, 7.407, 21.806], [4.47, 0.388, 19.506], [5.366, 4.268, 17.858], [6.8, 8.574, 19.219], [1.869, 3.961, 19.47], [0.29, 0.413, 15.712], [1.03, 3.668, 13.723], [1.218, 8.24, 15.708], [9.699, 2.104, 17.694], [5.757, 6.298, 14.626], [9.068, 4.912, 17.535], [1.636, 7.43, 19.978], [10.112, 1.817, 12.988], [9.347, 1.658, 14.971], [3.568, 1.684, 15.686], [5.761, 0.494, 16.336], [1.449, 9.492, 12.966], [7.109, 3.678, 18.95], [1.768, 2.367, 17.578], [5.63, 10.478, 18.096], [0.597, 9.496, 14.526], [2.488, 7.766, 17.776], [8.818, 8.022, 10.975], [2.667, 6.895, 12.282], [7.642, 9.416, 13.447]]}, "run_times": ["melt and quench of 2 cells with the learned potential PET-MAD, 64 runs (164 atoms): 2,065 to 4,685 s each on 4 vCPUs (AMD EPYC, Intel Xeon).", "r²SCAN relaxation, 128 runs (164 atoms): 97 to 764 s each on 16 vCPUs (AMD EPYC, Intel Xeon).", "HSE06 single point, 4 runs (164 atoms): 404 to 773 s each on 16 vCPUs (AMD EPYC, Intel Xeon)."]}